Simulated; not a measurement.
{"formula": "Hg2Tl6Te3", "space_group": "P-1", "property": "optical response and colour of a metal", "method": {"name": "r²SCAN+rVV10", "program": "dft", "known_error": "In our tests on 21 metals, its reflectance near 633 nm missed the measured one by 4 percentage points in the median, but by 19 to 28 in copper, TiN and AuAl₂, and in an earlier test by 38 in VN."}, "notes": ["The spectrum is that of independent particles, without local fields or spin–orbit coupling. The free electrons' damping isn't calculated, but taken as 0.1 eV. The transitions between bands are smeared by 0.1 eV, and their lifetimes, which would smooth peaks and dips, are left out.", "A reflectance is a flat surface's at normal incidence, and the colour is that of its mirror reflection in daylight. They and ε are means over polarisations. The film is free-standing and has that mean ε, and the sunlight is AM1.5G. The sphere is far smaller than the wavelength, and a value for a range is a mean over photon energy.", "The remaining notes are on the crystal's structure and ground state.", "The crystal's structure is within 0.1 Å of space group C2/m."], "caution": "The crystal's structure or ground state is in some doubt; see the notes after the results.", "structure": {"cell": {"a": 5.028, "b": 5.279, "c": 13.836, "alpha": 83.16, "beta": 79.67, "gamma": 89.87}, "sites": [["Hg", "2i", 0.4638, 0.276, 0.0723], ["Tl", "2i", 0.0847, 0.5169, 0.8307], ["Tl", "2i", 0.2793, 0.3562, 0.4406], ["Tl", "2i", 0.3771, 0.8481, 0.2447], ["Te", "1a", 0, 0, 0], ["Te", "2i", 0.1826, -0.0345, 0.6354]], "relaxed_in": "r²SCAN+rVV10", "starting_structure": "a calculated one from the Alexandria database"}, "values": {"unscreened_plasma_energy_of_free_electrons_eV": null, "polarisation_of_plasmon_and_onset": "none, as they are those of the mean ε", "lowest_plasmon_eV": null, "interband_onset_eV": 0.42, "reflectance_percent": {"450 nm": 58, "550 nm": 55, "633 nm": 55, "650 nm": 55}, "permittivity_at_633_nm": {"ε1": 11, "ε2": 28}, "interband_ε2": {"0.5 eV": 1.2, "0.75 eV": 1.9, "1 eV": 16, "1.25 eV": 26, "1.5 eV": 25, "2 eV": 28, "3 eV": 20, "5 eV": 3.3}, "colour_CIELAB": {"L*": 79, "a*": 0, "b*": -3, "C*": 3}, "sunlight_absorbed_by_an_opaque_piece_percent": 46, "daylight_through_a_10_nm_film_percent": 16, "width_of_hyperbolic_range_eV": 0.0, "absorption_of_a_small_sphere_in_water_um2_per_um3": {"400 to 700 nm": 10, "700 to 1350 nm": 2.4}, "mean_interband_ε2_from_800_to_2500_nm": 15}, "ground_state": {"method": "r²SCAN+rVV10", "program": "dft", "energy_above_hull_meV_per_atom": 64, "magnetic_order": "none"}, "notes_on_the_results": {"notes": ["In this method it is a semimetal, whose few free carriers depend on how the Fermi level is smeared. Their plasma energy comes out about 0.9 eV (1.1 at 42° from b, 1.1 at 3° from a and 0.5 at 36° from c), which is too rough to count as a value, and the plasmon gets none either.", "Up to 8 eV, the mean ε₂ of the transitions between bands has a local peak of 29 at 1.9 eV. It first reaches 1 at 0.42 eV.", "At 633 nm, by axis, ε is 4.4 + 18i at 39° from b, 9.0 + 36i along a and 20 + 31i at 34° from c. Depending on the polarisation, the reflectance runs from 48 to 60%, a contrast of 12 points.", "The absorption of a small sphere of it in water has no strong, clear peak between 0.5 and 5 eV, but rises to 153 μm² per μm³ by 5 eV. The sphere's plasmon needs ε₁ near −3.5 and a small ε₂.", "From 2.35 eV to 2.78 eV, ε₁ is negative for one polarisation and positive for another, and that is the widest of several such stretches. But to count as hyperbolic it has to be larger in size than ε₂ in both, and no such range is 0.05 eV wide. Within that stretch it comes nearest at 2.58 eV, where ε is −5.6 + 27i along a and 5.0 + 23i at 45° from b.", "The remaining notes are on the crystal's structure and ground state.", "The crystal's relaxation moved far from the starting structure."]}, "run_times": {"this_property": ["r²SCAN+rVV10 single point with independent-particle optics (11 atoms, 192 k-points, 96-point k-mesh for the optics, 180 bands, k·p interpolation between the k-points): 97 s on 16 vCPUs (Intel Xeon)."]}}